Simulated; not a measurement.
{"formula": "YRh5", "space_group": "P6/mmm", "property": "orbital make-up of the electronic states", "method": {"name": "r²SCAN, with Löwdin's projections of the states", "program": "our DFT code", "known_error": "In our tests on 61 crystals, our DFT code and VASP agreed within 0.05 eV on a centre and 1 point on a share nine times in ten, but another choice of orbitals often changes a share by 10 to 60% of itself, and typically moves a centre by 0.1 eV, or by 0.3 for an early metal's d and 0.7 for a metal's p."}, "notes": ["Our DFT code projects the states on free atoms' orbitals, made orthogonal by Löwdin's method, and our own script averages over energy, so counts and shares are approximate.", "A shell's centre is the mean energy of the middle 80% of its filled states, over all its element's atoms, and its marks are the means around their 10% and 90% points. Its count includes its share of the bonds, so a formally empty shell has one too.", "Energies are from the Fermi level, and states are counted down to −12 eV, or −17 for Y 4d. A shell may have gaps between its marks, so its centre is a mean and needn't be a level. Weight in a distant band can pull a mark far out, and the centre too.", "Densities of states are of both spins, and are converged to about 5%, except beside narrow peaks and in dips. Those at the Fermi level are averaged over about 0.1 eV, so beside a steep edge they take in its tail.", "The rest of the states lies in shells that aren't named, such as most elements' outer s, or in no orbital, as between the atoms. Most metals' empty p shells aren't projected on, so their neighbours' counts and shares take in part of that weight.", "The d shell of Y is wide enough to take in part of the neighbours' states, so its weight in the filled states and at the Fermi level can be too high."], "structure": {"cell": {"a": 5.182, "c": 4.29}, "sites": [["Y", "1a", 0, 0, 0], ["Rh", "2c", "1/3", "2/3", 0], ["Rh", "3g", 0.5, 0, 0.5]], "relaxed_in": "r²SCAN", "starting_structure": "a measured one from the Crystallography Open Database"}, "values": {"filled_shells": {"Y 4d": {"electrons_per_atom": 1.9, "centre_eV": -2.42, "lower_mark_eV": -4.6, "upper_mark_eV": -0.5}, "Rh 4d": {"electrons_per_atom": 8.2, "centre_eV": -2.6, "lower_mark_eV": -4.8, "upper_mark_eV": -0.5}}, "states_at_the_fermi_level_per_eV_per_atom": 1.16, "mean_states_per_eV_per_atom_in_ranges_from_the_fermi_level": {"−1.5 to 0 eV": 1.57, "−0.3 to 0 eV": 1.4, "0 to 0.3 eV": 0.99, "0 to 1.5 eV": 0.77}, "shares_at_the_fermi_level_percent": {"Rh 4d": 87, "Y 4d": 5, "the rest": 8}, "states_at_the_fermi_level_per_eV_per_atom_of_its_element": {"Y 4d": 0.32, "Rh 4d": 1.22}}, "ground_state": {"method": "r²SCAN", "program": "our DFT code", "energy_above_hull_meV_per_atom": 79, "magnetic_order": "none"}, "notes_on_the_results": {"notes": ["Within 1.5 eV of the Fermi level the density of states, per eV and atom and averaged over about 0.1 eV, is highest (2.25) at −0.65 eV. It stays above half of that from −0.97 to +0.03 eV. Within 1.5 eV of the Fermi level it is lowest (0.55) at +0.65 eV."]}, "run_times": {"this_property": ["Our DFT code, r²SCAN single point with density of states (6 atoms, 8×8×8 k-mesh, 15×15×15 k-mesh for the density of states): 20 s on 4 vCPUs (AMD EPYC)."]}}